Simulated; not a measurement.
{"formula": "BiMn2Cl8", "space_group": "P-1", "property": "Bader charges", "method": {"name": "r²SCAN+U+rVV10 (U = 1.7 eV on Mn), with Bader's analysis of the density", "program": "our DFT code", "known_error": "In our tests on over 100 crystals, our DFT code's and VASP's mean charges of an element differed by 0.01 e in the median, and by about 0.3 e at most, in perchlorates, where our DFT code's match a calculation with all the electrons."}, "notes": ["Sites are numbered by element in the order of the structure's list, and are given only where an element's atoms differ by 0.05 e or more.", "A Bader charge is not an oxidation state: in a salt it's usually smaller, and in an alloy it also counts how the atoms share the space.", "Our own script averages the atoms' charges, and gives any maximum of the density on a bond between two like atoms of a non-metal or metalloid to those atoms.", "The values leave out spin–orbit coupling.", "The remaining notes are on the crystal's structure and ground state.", "In our tests on five chlorides and bromides, the gap in r²SCAN with a U was up to 1.5 eV too narrow.", "r²SCAN+U+rVV10 can choose the wrong magnetic order, or give one to a crystal that really has none."], "structure": {"cell": {"a": 3.784, "b": 8.884, "c": 8.976, "alpha": 91.03, "beta": 99.43, "gamma": 94}, "sites": [["Bi", "1a", 0, 0, 0], ["Mn", "2i", 0.2368, 0.3333, 0.4028], ["Cl", "2i", 0.102, 0.2803, 0.1379], ["Cl", "2i", 0.2318, 0.8232, 0.5295], ["Cl", "2i", 0.3327, 0.4639, 0.6508], ["Cl", "2i", 0.446, 0.1081, 0.8143]], "relaxed_in": "r²SCAN+U+rVV10 (U = 1.7 eV on Mn)", "starting_structure": "a calculated one from the Alexandria database"}, "values": {"mean_charges_e": {"Bi": 1.74, "Mn": 1.53, "Cl": -0.6}, "charges_of_unlike_sites_e": {"Cl1": -0.6, "Cl2": -0.62, "Cl3": -0.62, "Cl4": -0.56}, "mean_basin_volumes_Å3": {"Bi": 20.0, "Mn": 10.8, "Cl": 29.8}}, "ground_state": {"method": "r²SCAN+U+rVV10", "program": "our DFT code", "energy_above_hull_meV_per_atom": 58, "magnetic_order": "antiferromagnetic"}, "notes_on_the_results": {"notes": ["The basins leave out 6% of the cell, where the density is under 0.001 electrons per bohr³."]}, "run_times": {"this_property": ["Our DFT code, r²SCAN+U+rVV10 single point with Bader charges (22 atoms, 168 k-points, spin-polarised): 3.7 min on 16 vCPUs (Intel Xeon)."]}}